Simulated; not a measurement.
{"formula": "Rb2VOF5", "space_group": "I4mm", "property": "band gap", "method": {"name": "HSE06, without phonons or spin–orbit coupling, but for the values that name the coupling", "program": "dft"}, "notes": ["HSE06's band edges were sought on its k-mesh, at points where the ground state's bands lie at or near their edges, and where its own levels pointed to a narrower gap. So a place that symmetry doesn't fix is usually taken from those bands, and is only rough.", "Coordinates of k are in the reciprocal axes of the conventional cell."], "structure": {"cell": {"a": 5.95, "c": 8.766}, "sites": [["Rb", "4b", 0, 0.5, 0], ["V", "2a", 0, 0, 0.2395], ["O", "2a", 0, 0, 0.0555], ["F", "2a", 0, 0, 0.4647], ["F", "8c", 0.2171, 0.2171, 0.2604]], "relaxed_in": "r²SCAN", "starting_structure": "a calculated one from the Alexandria database"}, "values": {"band_gap_eV": 4.95, "gap_type": "indirect", "valence_top_at": "near k = (0.2, 0.2, 0)", "conduction_bottom_at": "zone-boundary point k = (0, 0, 1)", "least_direct_gap_eV": 4.99, "least_direct_gap_at": "Γ", "band_gap_with_spin_orbit_eV": 4.93}, "ground_state": {"method": "r²SCAN", "program": "dft", "energy_above_hull_meV_per_atom": 0, "band_gap_eV": 3.3, "magnetic_order": "none"}, "notes_on_the_results": {"notes": ["The gap with spin–orbit coupling is HSE06's, less the 0.02 eV that the coupling takes from the gap in r²SCAN on this structure."], "on_the_method": {"known_error": "In our tests on 35 oxides of early transition metals to which it gave over 4 eV, HSE06's gap was always wider than the measured one, mostly an edge of absorption, by 1.0 eV on average."}}, "run_times": {"this_property": ["HSE06 single point with band energies (9 atoms, 75 k-points, bands at 4 k-points): 25 s on 16 vCPUs (Intel Xeon).", "r²SCAN+SOC single point with band energies (9 atoms, 75 k-points, with a search for the band edges over many further k-points): 21 s on 16 vCPUs (Intel Xeon).", "Together these used 12 vCPU-minutes.", "Of these, the runs added for a study of the band edges with spin–orbit coupling (methods run: r²SCAN+SOC) used 5.6 vCPU-minutes.", "A calculation may also rest on runs that weren't added for it."]}}